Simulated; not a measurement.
{"formula": "BaB2Se4", "space_group": "Cc", "property": "point defect", "of": {"defect": "Br on Se's site", "site": ["Se", "4a", 0.105, 0.2191, 0.5301]}, "method": {"name": "HSE06 supercell at one k-point, with the atoms held where r²SCAN+rVV10 left them after a search in PBEsol, and corrected for its size", "program": "VASP 6.6.1, with our DFT code for the band gap and the permittivities, and pydefect 0.10.1 for the correction"}, "notes": ["Charges from +1 to −1 were calculated, in a supercell of 56 atoms whose images lie 11.7 Å apart. There, at one mean-value k-point, away from Γ, VASP relaxed twelve defect structures with PBEsol, and then, with r²SCAN+rVV10, the best at each charge that the defect held. A relaxation stops, often at its first step in the second functional, once it is predicted to gain under 4 meV more in the first or 8 meV in the second, and that gain is counted. One that runs out of steps may have up to 50 meV left. The size correction (after Kumagai and Oba) uses a static permittivity of 9.0 to 10.7 by axis. Of three sites it is on the one that is lowest at a charge of +1, by 0.67 and 0.72 eV in PBEsol. Its other charges were started only there, and on another site its levels may differ. Of the four sites that Se has, only three were calculated.", "Only the nearest neighbours are listed, so longer bonds may be left out.", "The remaining notes are on the crystal's structure and ground state.", "The gap in r²SCAN+rVV10 is typically 20 to 30% too narrow, by our tests."], "caution": "Some of these results are doubtful; see the notes after them.", "structure": {"cell": {"a": 6.927, "b": 16.517, "c": 6.38, "beta": 112.34}, "sites": [["Ba", "4a", 0, 0.1556, 0], ["B", "4a", 0.0821, 0.4798, 0.9101], ["B", "4a", 0.3109, 0.1352, 0.588], ["Se", "4a", 0.105, 0.2191, 0.5301], ["Se", "4a", 0.2712, 0.4854, 0.7311], ["Se", "4a", 0.3088, 0.0475, 0.7906], ["Se", "4a", 0.4904, 0.1399, 0.4133]], "relaxed_in": "r²SCAN+rVV10", "starting_structure": "a guess, made by putting other elements into another crystal's structure, and relaxing or resizing it with learned potentials"}, "values": {"host_band_gap_eV": 2.92, "stable_charges": [1, 0, -1], "transition_levels": [{"charges": "+1/0", "above_valence_band_eV": 2.31, "below_conduction_band_eV": 0.62}, {"charges": "0/-1", "above_valence_band_eV": 2.82, "below_conduction_band_eV": 0.1}]}, "ground_state": {"method": "r²SCAN+rVV10", "program": "our DFT code", "energy_above_hull_meV_per_atom": 0, "magnetic_order": "none"}, "notes_on_the_results": {"notes": ["VASP then ran HSE06 on four of the defect's structures and on the perfect cell, with the atoms held. Those are the states that were stable in r²SCAN or might become so, and the hybrid hasn't tested any other charge. The valence-band top is the perfect cell's highest level, moved by r²SCAN's step from its k-point to the true top, and the gap of 2.9 eV is HSE06's by our DFT code.", "As the Fermi level rises through the gap, the defect's charge goes from +1 to 0, then −1. (+1/0) lies 2.31 eV above the valence-band top and 0.62 eV below the conduction-band bottom. (0/−1) lies 2.82 eV above the valence-band top and 0.10 eV below the conduction-band bottom.", "Counting from the valence-band top, the study from r²SCAN+rVV10's energies, in the same gap, has (+1/0) at 2.17 eV; (0/−1) at 2.75 eV.", "At a charge of +1, it has 1 B at 1.99 Å, where Se had 1 B at 1.92 Å. At a charge of 0, with one unpaired electron and 61% of the atoms' spin on one B, it has 1 B at 2.05 Å, where Se had 1 B at 1.92 Å. At a charge of −1, it has 1 B at 2.24 Å, where Se had 1 B at 1.92 Å, and lies 0.3 Å off the site.", "The level (0/−1) lies so near the conduction-band bottom that the charge −1 may not be stable. HSE06 often makes so wide a gap too narrow, by a few tenths of an eV or, in the widest, by over 2 eV, so levels may lie further from one edge or both than is given, and one just inside the true gap may be missed."], "on_the_method": {"known_error": "Twenty donors' levels were 0.13 eV from measured ones on average, but the eight deeper than 0.1 eV were 0.3 off and the worst 1.2."}}, "run_times": {"this_property": ["Our DFT code, r²SCAN single point, 2 runs (14 atoms): 16 s (32 k-points) and 33 s (120 k-points) on 4 vCPUs (AMD EPYC).", "Our DFT code, r²SCAN single point with band energies (14 atoms, 32 k-points, bands at 80 k-points): 21 s on 16 vCPUs (AMD EPYC).", "Our DFT code, r²SCAN single point with band energies, 2 runs (14 atoms, 32 k-points): 22 s (bands at 15 k-points) and 26 s (bands at 25 k-points) on 4 vCPUs (AMD EPYC).", "Our DFT code, HSE06 single point with band energies (14 atoms, 32 k-points, bands at 3 k-points): 2.9 min on 16 vCPUs (AMD EPYC).", "Our DFT code, r²SCAN single point with band energies (14 atoms, 60 k-points, bands at 4 k-points): 22 s on 4 vCPUs (AMD EPYC).", "Our DFT code, r²SCAN DFPT Γ-point phonons, permittivity and Born charges with their ground state (14 atoms, 48 k-points, further k-points of its own for the field's response): 75 s on 16 vCPUs (AMD EPYC).", "pydefect, finite-size charge corrections, 16 runs: 2 to 3 s each on 4 vCPUs, summing to 33 s.", "Its runs, timed or not, include those on the perfect crystal, and the semilocal search for the defect's structures."]}}